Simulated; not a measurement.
{"formula": "Ta2RhPt", "space_group": "Cmmm", "property": "electric field gradients and quadrupole couplings", "method": {"name": "r²SCAN", "program": "dft", "known_error": "These runs use's own PAW data, which differ from the ground state's."}, "notes": ["The gradients are for atoms at rest. Vzz is the tensor's principal value of largest size. A coupling is the size of eQVzz/h, for the isotope's tabulated quadrupole moment Q (Stone, IAEA, INDC(NDS)-0833, 2021).", "Spin–orbit coupling is left out, which can move the gradients at and beside Ta and Pt. In our tests it moved some heavy elements' by next to nothing, and Bi's in Bi₂Se₃ by over half.", "We haven't compared a gradient at Pt with measurement, so the known error doesn't cover it."], "caution": "Some of these results are doubtful; see the notes after them.", "values": {"sites": {"Ta": {"Vzz_1e21_V_per_m2": 1.7, "asymmetry": 0.21, "isotope": "181Ta", "quadrupole_coupling_size_MHz": 131, "highest_NQR_line_MHz": 27.9}, "Rh": {"Vzz_1e21_V_per_m2": 2.62, "asymmetry": 0.33}, "Pt": {"Vzz_1e21_V_per_m2": 14.3, "asymmetry": 0.91, "Vzz_axis": "along c (towards a neighbouring Pt)"}}}, "structure": {"cell": {"a": 5.639, "b": 7.974, "c": 2.82}, "sites": [["Ta", "4e", 0.25, 0.25, 0], ["Rh", "2c", 0.5, 0, 0.5], ["Pt", "2d", 0, 0, 0.5]], "relaxed_in": "r²SCAN", "starting_structure": "a calculated one from the Alexandria database"}, "ground_state": {"method": "r²SCAN", "program": "dft", "energy_above_hull_meV_per_atom": 21, "magnetic_order": "none"}, "notes_on_the_results": {"notes": ["By Löwdin's projections in the DFT code, Pt's d orbitals hold 8.79 electrons, and dxy + dx²−y² − (dxz + dyz)/2 − dz² is 0.00, with z along the axis of Vzz. These counts move charge from anions to cations, so they compare only between sites with like neighbours, and to about 0.03 electron. A positive imbalance makes Vzz more positive, but uneven p orbitals, which aren't counted, often outweigh it.", "The gradient at Pt is what is left of large parts that cancel.", "At Ta and Rh, a coarser mesh of k-points may change the gradient by up to a quarter, or by 0.04 × 10²¹ V/m² where it is small.", "Where the asymmetry is near 1, Vzz's sign and axis say little.", "The remaining notes are on the crystal's structure and ground state.", "The crystal lies 21 meV per atom above another structure of this formula, one from Alexandria in space group P4/mmm."]}, "run_times": {"this_property": ["r²SCAN single point with electric field gradients (4 atoms, 16,000 k-points): 3.9 min on 4 vCPUs (Intel Xeon).", "r²SCAN single point with electric field gradients on a coarser k-mesh as a check (4 atoms, 6,624 k-points): 2.3 min on 4 vCPUs (Intel Xeon).", "r²SCAN single point (4 atoms, 3,264 k-points): 48 s on 4 vCPUs (Intel Xeon).", "Together these used 28 vCPU-minutes."]}}